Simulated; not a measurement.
{"formula": "MnGe2F6", "space_group": "P2_1/c", "property": "phonon spectrum", "method": {"name": "harmonic phonons by finite displacements in r²SCAN+U", "program": "The DFT code for the forces and phonopy 4.13 for the interpolation, with our own scripts for the force constants and sums", "known_error": "In our tests of r²SCAN on magnetic insulators, mostly with a U, the highest optical frequency at Γ, without any longitudinal shift, was typically 1% from the measured one and at worst 35% (17 crystals), and the entropy, which lacks the spins' part, up to 22% too low (4)."}, "notes": ["The force constants are from frozen waves at 8 distinct wavevectors, on a superlattice that is at least 10 Å across.", "The LO–TO splitting is from Born charges and ε∞ found by perturbation theory with PBEsol+U, on the crystal as relaxed in PBEsol+U, with a U of 3.9 eV on Mn, so the longitudinal modes and the highest frequency are less sure than the rest.", "The optical frequencies at Γ are without the shift of the longitudinal modes.", "The sums over the modes are given whether or not the crystal survives to each temperature, and leave out anharmonicity, thermal expansion and the spins' part.", "An instability between the calculated wavevectors could be missed, as could a weak one to a uniform strain.", "The Debye temperature is that of a Debye spectrum with the same mean frequency, and can lie far from the usual one, which rests on the sound waves.", "The dispersion's lines are in the reciprocal axes of the conventional cell, and run from Γ up to the wave that doubles the primitive cell. A point with * is interpolated, which is least sure for the lowest branches, and can make a real mode imaginary. At ζ = 0 the longitudinal modes have their shift for that direction.", "Wavevectors q are in the reciprocal axes of the conventional cell.", "The remaining notes are on the crystal's structure and ground state.", "In our tests on five chlorides and bromides, the gap in r²SCAN with a U was up to 1.5 eV too narrow. We have tested no fluoride, whose gap may be several eV too narrow.", "r²SCAN+U can choose the wrong magnetic order, or give one to a crystal that really has none."], "caution": "The crystal's structure or ground state is in some doubt; see the notes after the results.", "structure": {"cell": {"a": 5.07, "b": 5.927, "c": 10.871, "beta": 114.17}, "sites": [["Mn", "2a", 0, 0, 0], ["Ge", "4e", 0.3469, 0.1218, 0.3456], ["F", "4e", 0.2415, 0.2132, 0.1667], ["F", "4e", 0.2378, 0.096, 0.887], ["F", "4e", 0.2825, 0.7626, 0.6087]], "relaxed_in": "r²SCAN+U (U = 1.7 eV on Mn)", "starting_structure": "a guess, made by putting other elements into another crystal's structure, and relaxing or resizing it with learned potentials"}, "values": {"has_imaginary_modes": false, "highest_frequency_cm-1": 576, "optical_frequencies_at_gamma_cm-1": [44, 50, 50, 64, 65, 71, 78, 83, 94, 97, 99, 102, 106, 108, 126, 131, 135, 140, 164, 166, 174, 175, 182, 186, 207, 211, 225, 225, 227, 272, 281, 281, 285, 308, 312, 326, 327, 354, 357, 414, 417, 422, 425, 429, 430, 435, 503, 513, 528, 547, 548], "highest_longitudinal_frequency_at_gamma_cm-1": 576, "frequencies_at_zone_boundary_cm-1": {"q = (0, 0, 1/2)": [27, 27, 34, 34, 56, 56, 71, 71, 74, 74, 83, 83, 96, 96, 103, 103, 112, 112, 133, 133, 154, 154, 170, 170, 178, 178, 209, 209, 218, 218, 226, 226, 275, 275, 294, 294, 296, 296, 344, 344, 349, 349, 419, 419, 422, 422, 432, 432, 505, 505, 532, 532, 548, 548], "q = (0, 1/2, 1/2)": [32, 32, 40, 40, 58, 58, 69, 69, 77, 77, 88, 88, 90, 90, 107, 107, 109, 109, 136, 136, 147, 147, 171, 171, 178, 178, 210, 210, 218, 218, 222, 222, 281, 281, 285, 285, 308, 308, 335, 335, 362, 362, 420, 420, 424, 424, 437, 437, 445, 445, 552, 552, 562, 562], "q = (1/2, 0, 1/2)": [34, 34, 51, 51, 59, 59, 62, 62, 88, 88, 90, 90, 103, 103, 110, 110, 118, 118, 134, 134, 147, 147, 154, 154, 180, 180, 204, 204, 220, 220, 228, 228, 263, 263, 285, 285, 309, 309, 346, 346, 353, 353, 421, 421, 423, 423, 446, 446, 491, 491, 539, 539, 543, 543], "q = (1/2, 1/2, 1/2)": [35, 35, 50, 50, 51, 51, 62, 62, 87, 87, 91, 91, 105, 105, 117, 117, 119, 119, 123, 123, 143, 143, 171, 171, 184, 184, 195, 195, 212, 212, 224, 224, 275, 275, 277, 277, 319, 319, 324, 324, 358, 358, 418, 418, 426, 426, 450, 450, 514, 514, 516, 516, 540, 540], "q = (0, 1/2, 0)": [35, 35, 45, 45, 51, 51, 73, 73, 75, 75, 88, 88, 90, 90, 106, 106, 117, 117, 135, 135, 140, 140, 164, 164, 175, 175, 217, 217, 217, 217, 223, 223, 279, 279, 289, 289, 299, 299, 347, 347, 358, 358, 418, 418, 422, 422, 431, 431, 454, 454, 549, 549, 564, 564], "q = (1/2, 1/2, 0)": [37, 37, 48, 48, 51, 51, 59, 59, 77, 77, 99, 99, 109, 109, 114, 114, 124, 124, 133, 133, 146, 146, 152, 152, 181, 181, 204, 204, 217, 217, 227, 227, 260, 260, 292, 292, 304, 304, 343, 343, 350, 350, 418, 418, 426, 426, 449, 449, 512, 512, 517, 517, 542, 542], "q = (1/2, 0, 0)": [40, 40, 45, 47, 48, 58, 66, 69, 72, 74, 101, 102, 103, 106, 110, 114, 117, 118, 118, 133, 135, 146, 176, 177, 184, 184, 189, 202, 209, 218, 229, 235, 265, 272, 278, 289, 317, 320, 324, 335, 360, 362, 407, 412, 431, 432, 445, 448, 485, 496, 533, 540, 544, 550]}, "dispersion_cm-1": {"(ζ, 0, 0)": {"ζ = 0": [0, 0, 0, 44, 50, 54, 64, 65, 71, 79, 83, 94, 97, 99, 102, 106, 108, 128, 131, 135, 140, 164, 166, 175, 179, 186, 204, 207, 213, 225, 225, 227, 272, 281, 281, 286, 308, 312, 326, 327, 357, 358, 414, 417, 422, 425, 430, 435, 503, 503, 528, 547, 547, 548], "ζ = 1/4*": [24, 27, 39, 48, 48, 53, 53, 72, 81, 84, 85, 95, 97, 99, 105, 108, 117, 117, 126, 141, 145, 146, 159, 168, 172, 191, 209, 210, 220, 221, 225, 231, 257, 264, 289, 294, 308, 318, 327, 332, 357, 358, 413, 420, 423, 432, 435, 435, 495, 500, 537, 538, 546, 548], "ζ = 1/2": [40, 40, 45, 47, 48, 58, 66, 69, 72, 74, 101, 102, 103, 106, 110, 114, 117, 118, 118, 133, 135, 146, 176, 177, 184, 184, 189, 202, 209, 218, 229, 235, 265, 272, 278, 289, 317, 320, 324, 335, 360, 362, 407, 412, 431, 432, 445, 448, 485, 496, 533, 540, 544, 550]}, "(0, ζ, 0)": {"ζ = 0": [0, 0, 0, 44, 50, 51, 65, 71, 71, 78, 83, 94, 97, 99, 102, 106, 108, 126, 131, 135, 140, 164, 166, 174, 175, 182, 186, 207, 211, 225, 225, 227, 281, 281, 285, 291, 309, 312, 326, 327, 354, 377, 414, 417, 422, 425, 429, 431, 440, 513, 528, 547, 548, 576], "ζ = 1/4*": [22, 28, 31, 42, 49, 51, 69, 73, 74, 77, 86, 89, 96, 96, 102, 106, 109, 127, 129, 136, 141, 148, 165, 171, 174, 178, 203, 211, 213, 222, 224, 228, 278, 279, 288, 291, 299, 306, 335, 341, 352, 372, 415, 418, 420, 425, 428, 434, 441, 484, 542, 548, 555, 572], "ζ = 1/2": [35, 35, 45, 45, 51, 51, 73, 73, 75, 75, 88, 88, 90, 90, 106, 106, 117, 117, 135, 135, 140, 140, 164, 164, 175, 175, 217, 217, 217, 217, 223, 223, 279, 279, 289, 289, 299, 299, 347, 347, 358, 358, 418, 418, 422, 422, 431, 431, 454, 454, 549, 549, 564, 564]}, "(0, 0, ζ)": {"ζ = 0": [0, 0, 0, 44, 50, 54, 64, 65, 71, 78, 83, 94, 97, 99, 102, 106, 108, 128, 131, 135, 140, 164, 166, 175, 179, 186, 196, 207, 211, 225, 225, 227, 272, 281, 281, 293, 308, 322, 326, 327, 354, 357, 414, 417, 422, 428, 430, 435, 503, 508, 528, 534, 547, 548], "ζ = 1/4*": [16, 18, 37, 38, 45, 56, 58, 71, 73, 81, 83, 92, 93, 97, 104, 105, 107, 121, 130, 137, 144, 162, 165, 176, 178, 180, 205, 208, 210, 224, 225, 228, 270, 280, 286, 293, 303, 307, 334, 338, 352, 355, 416, 417, 420, 428, 430, 434, 504, 507, 529, 533, 547, 548], "ζ = 1/2": [27, 27, 34, 34, 56, 56, 71, 71, 74, 74, 83, 83, 96, 96, 103, 103, 112, 112, 133, 133, 154, 154, 170, 170, 178, 178, 209, 209, 218, 218, 226, 226, 275, 275, 294, 294, 296, 296, 344, 344, 349, 349, 419, 419, 422, 422, 432, 432, 505, 505, 532, 532, 548, 548]}}, "density_of_states": {"bin_width_cm-1": 40, "percent_of_modes": [5, 13, 15, 9, 7, 11, 4, 7, 7, 0, 9, 3, 3, 7, 0]}, "mean_frequency_cm-1": 236, "mean_frequency_by_element_cm-1": {"Mn": 194, "Ge": 178, "F": 262}, "debye_temperature_of_the_mean_frequency_K": 453, "widest_gap_cm-1": 30, "branch_groups": [{"branches": 32, "range_cm-1": [0, 236], "kinetic_energy_percent": {"F": 61, "Ge": 27, "Mn": 12}}, {"branches": 10, "range_cm-1": [253, 377], "kinetic_energy_percent": {"F": 67, "Mn": 20, "Ge": 12}}, {"branches": 12, "range_cm-1": [407, 576], "kinetic_energy_percent": {"F": 82, "Ge": 17}}], "zero_point_energy_meV_per_atom": 43.9, "vibrational_free_energy_meV_per_atom": {"50 K": 43, "100 K": 39, "200 K": 21, "298 K": -5, "600 K": -128, "1000 K": -349}, "vibrational_entropy_J_per_K_mol_atoms": {"50 K": 4.5, "100 K": 11.1, "200 K": 22.2, "298 K": 30.3, "600 K": 46.5, "1000 K": 58.9}, "isochoric_heat_capacity_J_per_K_mol_atoms": {"50 K": 6.8, "100 K": 12.6, "200 K": 19.1, "298 K": 21.7, "600 K": 24.0, "1000 K": 24.6}, "isochoric_specific_heat_at_298_K_J_per_g_K": 0.623, "mean_on_site_force_constant_N_per_m": {"Mn": 156, "Ge": 244, "F": 105}, "rms_displacement_along_one_axis_at_298_K_Å": {"Mn": 0.145, "Ge": 0.163, "F": 0.183}, "rms_displacement_along_one_axis_at_0_K_Å": {"Mn": 0.051, "Ge": 0.053, "F": 0.076}, "rms_displacement_by_axis_at_298_K_Å": {"Mn": {"a": 0.148, "b": 0.17, "c": 0.119}, "Ge": {"a": 0.174, "b": 0.175, "c": 0.146}, "F": {"a": 0.18, "b": 0.2, "c": 0.171}}}, "ground_state": {"method": "r²SCAN+U", "program": "dft", "energy_above_hull_meV_per_atom": 44, "magnetic_order": "antiferromagnetic"}, "notes_on_the_results": {"notes": ["The zone's boundary is listed only where a wave doubles the cell. The softest mode there has 48% of its kinetic energy on Ge, 37% on F and 15% on Mn, and moves the atoms mostly along a. F moves furthest.", "The forces are those of its calculated antiferromagnetic order at 0 K.", "The remaining notes are on the crystal's structure and ground state.", "The crystal's relaxation moved far from the starting structure."]}, "run_times": {"this_property": ["r²SCAN+U single point, 132 runs (spin-polarised): from 8 s (18 atoms, 32 k-points) to 32 s (36 atoms, 16 k-points) on 16 vCPUs (AMD EPYC), summing to 49 min.", "PBEsol+U single point (18 atoms, 36 k-points, spin-polarised): 15 s on 4 vCPUs (AMD EPYC).", "PBEsol+U single point (18 atoms, 126 k-points, spin-polarised): 19 s on 16 vCPUs (AMD EPYC).", "PBEsol+U relaxation (18 atoms, 36 k-points, spin-polarised, 9 steps): 19 s on 16 vCPUs (AMD EPYC).", "PBEsol+U single point with band energies, 3 runs (18 atoms, 126 k-points, spin-polarised): from 18 s (bands at 30 k-points) to 29 s (bands at 140 k-points) on 16 vCPUs (AMD EPYC), summing to 66 s.", "PBEsol+U DFPT permittivity and Born charges with their ground state (18 atoms, 36 k-points, further k-points of its own for the field's response, spin-polarised): 39 s on 16 vCPUs (AMD EPYC).", "phonopy, phonon spectrum and thermal properties from given force constants (18 atoms): 5 s on 4 vCPUs (AMD EPYC).", "phonopy, phonon density of states from given force constants (18 atoms): 3 s on 4 vCPUs (AMD EPYC).", "phonopy, phonon dispersion from given force constants (18 atoms): 1 s on 4 vCPUs (AMD EPYC).", "Together these used 14 vCPU-hours."]}}